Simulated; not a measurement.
{"molecule": "ZrBr3", "what": "The cross section and rate for the ionisation of zirconium tribromide by electrons, with its polarisability, in the gas", "formula": "Br3Zr", "about": "Each species is calculated as one molecule in vacuum, in its lowest form found. Molecules are chosen to fill series, and some have never been made.", "series": ["The ions of MBr3, in the gas", "The ions of ZrBr2X, in the gas", "The ions of ZrX3, in the gas", "The ions of ZrCl₃₋ₙBrₙ, in the gas", "The ions of ZrBrₙ, in the gas"], "method": {"structure": "The lowest form found of the neutral, a doublet, from starts that the learned potential OrbMol-v2 proposed. It was relaxed in ωB97X-D3(BJ), in PySCF.", "cross_section": "The binary-encounter-Bethe (BEB) model of Kim and Rudd (Phys. Rev. A 50, 3954), a formula with no fitted constant, on the binding and kinetic energies of Hartree–Fock orbitals from PySCF 2.15.1. Those are in def2-TZVP. The level with the largest share (98%) of the orbital that ωB97X-D3(BJ)'s ion lacks is moved to ωB97M-V's vertical ionisation energy, as is any that lies above that, and the others keep Hartree–Fock's energies, which are often too deep. The rates depend strongly on those levels, so they're rougher than the peak. It's the total over all the ions that a collision gives, but leaves out excitation followed by autoionisation. Orbitals of like energies are listed together. Atoms beyond Ne have that basis uncontracted, and SBKJC core potentials, after Huo and Kim (Chem. Phys. Lett. 319, 576). Ionisation from those cores is left out.", "on_G₀W₀'s_levels": "The same sum, on ωB97X-D3(BJ)'s orbitals in that basis, with their binding energies from PySCF's G₀W₀ (density-fitted, by analytic continuation), and with no level moved. Each estimates a band of the photoelectron spectrum, without spin–orbit coupling, though beyond about 20 eV a real band often breaks up into satellites. Levels that DFT puts deeper than 40 eV only keep DFT's energies, and are marked so. A level's make-up is Löwdin's, in the free atoms' orbitals. Each spin has levels of its own, which only roughly stand for the ion's multiplets.", "dipole_and_polarisability": "ωB97M-V without its VV10 term, in PySCF, with all electrons in x2c-TZVPPall and diffuse functions. The polarisability is the electronic part alone, from the dipole in small static fields."}, "checks_against_measurements": ["On 1 measured peak cross section of a transition metal's compound, BEB on Hartree–Fock's levels is off by 0.30 Å² (2.0%), but that is too few to judge. BEB on G₀W₀'s levels is off by 9.7%.", "The rates, and the cross sections away from the peak, aren't checked.", "On 23 measured first photoelectron bands of transition metals' compounds (mostly closed shells), G₀W₀ is off by a mean of 0.25 eV (2.6%) and at most 0.7 eV, which passes the limit of 5% that was set beforehand. Their deeper levels aren't checked.", "On 16 measured polarisabilities (of hydrides, halides, three metallocenes and OsO4), ωB97M-V is off by a mean of 0.31 Å³ (3.6%), which passes the limit of 6% that was set beforehand, as do its trends. It had no case like this one, so this counts as unchecked."], "vertical_ionisation_energy_eV": {"ωB97M-V": 7.93, "PBE0-D3(BJ)": 7.83, "r²SCAN-D4": 7.77, "B2GP-PLYP-D3(BJ)": 7.77, "CCSD(T)": 7.85}, "Hartree–Fock_orbitals_[binding_eV,kinetic_eV,electrons]": [[9.8, 32.4, 1, "moved to the ionisation energy"], [11.5, 18.1, 2], [12.1, 17.5, 10], [13.1, 21.1, 4], [13.7, 20.0, 2], [28.0, 14.4, 6], [41.7, 42.1, 1], [43.2, 40.4, 4], [44.0, 40.6, 1], [70.5, 27.7, 2]], "BEB_cross_section_Å²": {"8 eV": 0.00795, "10 eV": 0.241, "12 eV": 0.522, "15 eV": 3.25, "20 eV": 7.51, "30 eV": 12.2, "50 eV": 15.3, "70 eV": 15.6, "100 eV": 14.7, "200 eV": 11.1, "500 eV": 6.26, "1000 eV": 3.74}, "its_peak": {"eV": 63, "Å²": 15.7}, "BEB_rate_coefficient_for_Maxwellian_electrons_m³_per_s": {"kT = 2 eV": {"value": 5.4e-16, "with_the_methods'_highest_and_lowest_ionisation_energies": [5.4e-16, 5.7e-16]}, "kT = 3 eV": {"value": 4.2e-15, "with_the_methods'_highest_and_lowest_ionisation_energies": [4.2e-15, 4.3e-15]}, "kT = 5 eV": {"value": 2.6e-14, "with_the_methods'_highest_and_lowest_ionisation_energies": [2.6e-14, 2.6e-14]}, "kT = 10 eV": {"value": 1.3e-13, "with_the_methods'_highest_and_lowest_ionisation_energies": [1.3e-13, 1.3e-13]}}, "on_G₀W₀'s_levels": {"G₀W₀_levels_[binding_eV,kinetic_eV,electrons,make-up]": [[8.1, 31.9, 1, "74% Zr 4d, 20% Zr 5s"], [11.0, 18.4, 2, "100% Br 4p"], [11.5, 18.0, 10, "93% Br 4p"], [12.3, 21.5, 4, "76% Br 4p, 20% Zr 4d"], [12.8, 19.8, 2, "82% Br 4p"], [23.8, 14.6, 6, "91% Br 4s"], [37.9, 40.7, 3, "98% Zr 4p"], [38.5, 40.6, 3, "98% Zr 4p"], [62.3, 27.9, 2, "98% Zr 4s", "DFT's"]], "BEB_cross_section_Å²": {"10 eV": 0.22, "12 eV": 0.921, "15 eV": 4.25, "20 eV": 8.8, "30 eV": 13.9, "50 eV": 17.2, "70 eV": 17.3, "100 eV": 16.2, "200 eV": 12.1, "500 eV": 6.8, "1000 eV": 4.05}, "its_peak": {"eV": 60, "Å²": 17.4}, "BEB_rate_coefficient_for_Maxwellian_electrons_m³_per_s": {"kT = 2 eV": 6.7e-16, "kT = 3 eV": 5.2e-15, "kT = 5 eV": 3.1e-14, "kT = 10 eV": 1.4e-13}, "agreement": "Its first level, at 8.05 eV, is 2% above ωB97M-V's vertical ionisation energy without its spin–orbit shift. Its peak is 11% above that on Hartree–Fock's levels, and its rate at kT = 3 eV is 24% above theirs."}, "in_ωB97M-V": {"dipole_moment_D": 0.01, "mean_polarisability_Å³": 16.1}, "atoms_in_ωB97X-D3(BJ)_Å": "Zr 0.000 0.000 0.000; Br -0.444 1.227 -2.097; Br -1.760 -0.168 1.725; Br 2.204 -1.051 0.373", "run_times": ["ωB97X-D3(BJ) relaxations of a neutral species, with its vibrations, and its single points in four functionals and with spin–orbit coupling, and its ions at that structure, its Hartree–Fock orbitals and its dipole in small fields, in PySCF (4 atoms): 892 s on 8 vCPUs (AMD EPYC).", "ωB97X-D3(BJ) single points of a neutral and its cation, with the neutral's Hartree–Fock orbitals and G0W0 levels, in PySCF (4 atoms): 190 s on 4 vCPUs (Intel Xeon)."]}